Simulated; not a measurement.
{"material": "Pa-3 PdAs₂(100) on Pnma Ir₃Si₄(100)", "family": "joints between two conductors", "design": {"substrate": "Ir3Si4", "film": "PdAs2", "fit": 1}, "method": "One abrupt interface between two stoichiometric slabs in vacuum, at 0 K, with the film strained to the substrate. Indices are on the axes of each space group's standard setting. Each crystal was relaxed beforehand in r²SCAN+rVV10 in VASP. The learned potential PET-MAD ranked its faces and endings, and with D3 chose the arrangement, and but for magnetic metals and some other magnets set the film's thinning and inner displacements and each slab's far face, which DFT holds as they are. r²SCAN+rVV10 in our DFT code (PAW, 480 eV, dipole correction) relaxed up to 6 Å on each side of the interface, and the same atoms of each slab alone, for up to three pairs of endings. The values are those of the pair with the highest work of separation less the cost of its two cuts, which is the potential's less what the bare slabs gain in DFT.", "check_against_measurements": {"summary": "The works were compared with published values for 30 pairs. The 6 pairs of solid elements, whose values rest on estimated surface energies, were 0.27 J/m² off (root mean square), but the 24 of a metal on a carbide, nitride or boride, mostly measured as liquid drops and then raised by 28% (the median by which the solid metals' calculated surface energies exceed their liquids' measured surface tensions), were 1.3 J/m² too high on average, and their differences hardly beat predicting none (1.15 against 1.26 J/m²). The work functions of 41 faces, nearly all of elements, were 0.31 eV off, and 0.11 eV too low on average. Works between other compounds, and the distance, are unchecked. About a fifth of the library was added after this comparison: most of its magnets, ordered alloys and semimetals, every crystal of over 24 atoms, and those with Pr, Nd or a noble gas.", "properties": {"work of separation": {"bar": "missed, with an error in a change of 1.18 J/m², against a bar of 0.45 and 1.44 for predicting no change", "least_change_taken_as_resolved": "1.45 J/m²"}, "contact potential": {"bar": "missed, with an error in a change of 0.41 eV, against a bar of 0.30 and 0.82 for predicting no change", "least_change_taken_as_resolved": "0.45 eV"}}}, "warnings": ["Only those faces of Ir₃Si₄ that have small cells were tried, so it may have one of lower energy.", "Nothing tests how far the two crystals would react in time, or whether this interface could be grown. Other faces, endings or oxygen contents can give very different values."], "substrate": {"formula": "Ir3Si4", "space_group": "Pnma", "lattice_lengths_A": [18.859, 3.691, 5.79], "face": "(100)", "cells_in_the_ending": 1, "outer_planes_before_relaxing": "Si, Ir₂ at 1.0 Å, Si at 1.6 Å, Si at 2.6 Å", "on_the_relaxed_bare_face": "each element's outermost atom lies at a depth of 0.0 Å for Si and 0.9 Å for Ir", "bare_work_function_eV": 4.81}, "film": {"formula": "PdAs2", "space_group": "Pa-3", "lattice_lengths_A": [6.01, 6.01, 6.01], "face": "(100)", "cells_in_the_ending": 1, "outer_planes_before_relaxing": "As₂, Pd₂ at 0.7 Å, As₂ at 1.4 Å", "on_the_relaxed_bare_face": "each element's outermost atom lies at a depth of 0.0 Å for As and 0.8 Å for Pd", "note": "The lattice lengths are the unstrained crystal's, and the bare levels the strained film's.", "bare_work_function_eV": 5.19}, "fit": "3 cells of PdAs₂(100) on 5 of Ir₃Si₄(100), with [010] along [001], in 106.9 Å² and 212 atoms; the film is strained by +2.4% and −3.7% in the plane and +0.9% along its normal", "values": {"work_of_separation_J_per_m2": 2.35, "shortest_distance_across_A": 2.42, "contact_potential_eV": 0.37}, "standard_errors": {}, "definitions": {"work_of_separation_J_per_m2": "The energy to part the interface into two relaxed slabs, with the film still strained.", "shortest_distance_across_A": "The shortest distance between an atom of the substrate and one of the film.", "contact_potential_eV": "The film's work function less the substrate's, on the bare faces that join."}, "search": ["the learned potential PET-MAD, with D3's dispersion, relaxed 30 placings of 3 pairs of endings, and has a work of separation of 2.64 J/m² for this one", "Ir₃Si₄ ends, before relaxing and in one cell of its face, in Si, Ir₂ at 1.0 Å, Si at 1.6 Å, Si at 2.6 Å", "PdAs₂ ends, before relaxing and in one cell of its face, in As₂, Pd₂ at 0.7 Å, As₂ at 1.4 Å"], "other_endings": ["in the same DFT with Ir₃Si₄ ending in Si, Ir at 0.3 Å, Ir at 1.5 Å, Si at 1.9 Å, which ranks 0.19 J/m² behind: contact potential +0.40 eV and work of separation 2.03 J/m², with a bare work function of 4.79 eV for Ir₃Si₄ and Pd–Si nearest across (its joined cell's furthest atom, of Si, moved 1.36 Å; less sure, for a rearranged joined cell and a rearranged bare slab)", "in the same DFT with Ir₃Si₄ ending in Si, Si at 1.0 Å, Ir₂ at 1.6 Å, Si at 2.6 Å, which ranks 0.24 J/m² behind: contact potential +0.66 eV and work of separation 1.96 J/m², with a bare work function of 4.52 eV for Ir₃Si₄ and As–Si nearest across (its joined cell's furthest atom, of Si, moved 0.63 Å)"], "bonding": "shortest distance across 2.42 Å (Pd–Si, the film's atom first); contacts within 1.17 times their covalent radii and 0.7 Å of both atoms' shortest: Pd–Si 4.7 per nm² at 2.42–2.51 Å, As–Si 2.8 per nm² at 2.45–2.69 Å, As–Ir 9.4 per nm² at 2.45–2.90 Å, Pd–Ir 3.7 per nm² at 2.96–3.15 Å", "structure": {"cell_A": [[0.0, 5.79, 0.0], [-18.455, 0.0, 0.0], [0.0, 0.0, 43.2]], "symbols": "Si Ir Ir Si Si Si Ir Ir Si Si Si Ir Ir Si Si Ir Ir Si Si Si Ir Ir Si Si Si Ir Ir Si Si Ir Ir Si Si Si Ir Ir Si Si Si Ir Ir Si Si Ir Ir Si Si Si Ir Ir Si Si Si Ir Ir Si Si Ir Ir Si Si Si Ir Ir Si Si Si Ir Ir Si Si Ir Ir Si Si Si Ir Ir Si Si Si Ir Ir Si Si Ir Ir Si Si Si Ir Ir Si Si Si Ir Ir Si Si Ir Ir Si Si Si Ir Ir Si Si Si Ir Ir Si Si Ir Ir Si Si Si Ir Ir Si Si Si Ir Ir Si Si Ir Ir Si Si Si Ir Ir Si Si Si Ir Ir Si As As Pd Pd As As As As Pd Pd As As As As Pd Pd As As As As Pd Pd As As As As Pd Pd As As As As Pd Pd As As As As Pd Pd As As As As Pd Pd As As As As Pd Pd As As As As Pd Pd As As As As Pd Pd As As As As Pd Pd As As", "substrate_atoms": 140, "positions_from_the_learned_potential_A": [[-12.0, 1.75, 6.81], [-13.85, 2.94, 7.74], [-12.0, 5.16, 7.69], [-13.85, 0.63, 8.13], [-12.0, 3.32, 9.26], [-12.0, 0.15, 9.98], [-13.84, 1.72, 10.37], [-12.0, 4.03, 11.54], [-13.84, 5.64, 11.89], [-13.84, 2.45, 12.66], [-12.0, 5.14, 13.66], [-13.84, 0.62, 14.23], [-12.0, 2.9, 14.27], [-13.84, 4.15, 15.29], [-12.0, 1.25, 16.04], [-13.84, 0.0, 17.06], [-12.0, 3.52, 17.1], [-13.84, 2.25, 17.67], [-12.0, 5.34, 18.67], [-11.99, 2.71, 19.41], [-13.84, 1.1, 19.77], [-12.0, 4.6, 20.93], [-13.86, 3.02, 21.28], [-13.86, 0.4, 22.06], [-11.99, 3.48, 23.03], [-13.79, 2.25, 23.62], [-12.01, 5.76, 23.6], [-13.84, 4.54, 24.5], [-8.31, 1.75, 6.81], [-10.16, 2.94, 7.74], [-8.31, 5.16, 7.69], [-10.16, 0.63, 8.13], [-8.31, 3.32, 9.26], [-8.31, 0.15, 9.98], [-10.15, 1.72, 10.37], [-8.31, 4.03, 11.54], [-10.15, 5.64, 11.89], [-10.15, 2.45, 12.66], [-8.3, 5.14, 13.66], [-10.15, 0.62, 14.23], [-8.3, 2.9, 14.27], [-10.15, 4.15, 15.29], [-8.3, 1.25, 16.04], [-10.15, 0.0, 17.06], [-8.3, 3.52, 17.1], [-10.15, 2.25, 17.67], [-8.3, 5.34, 18.67], [-8.3, 2.72, 19.43], [-10.14, 1.11, 19.78], [-8.31, 4.61, 21.0], [-10.15, 3.01, 21.32], [-10.17, 0.36, 22.04], [-8.35, 3.45, 23.15], [-10.2, 2.16, 23.66], [-8.45, 5.71, 23.77], [-10.32, 4.35, 24.61], [-4.62, 1.75, 6.81], [-6.46, 2.94, 7.74], [-4.62, 5.16, 7.69], [-6.47, 0.63, 8.13], [-4.62, 3.32, 9.26], [-4.62, 0.15, 9.98], [-6.46, 1.72, 10.37], [-4.61, 4.03, 11.54], [-6.46, 5.64, 11.89], [-6.46, 2.45, 12.66], [-4.61, 5.14, 13.66], [-6.46, 0.62, 14.23], [-4.61, 2.9, 14.27], [-6.46, 4.15, 15.29], [-4.61, 1.25, 16.04], [-6.46, 0.0, 17.06], [-4.61, 3.52, 17.1], [-6.46, 2.25, 17.67], [-4.61, 5.34, 18.67], [-4.62, 2.72, 19.43], [-6.47, 1.11, 19.8], [-4.62, 4.61, 20.98], [-6.46, 3.02, 21.34], [-6.49, 0.41, 22.12], [-4.61, 3.45, 23.13], [-6.49, 2.26, 23.7], [-4.59, 5.75, 23.64], [-6.48, 4.62, 24.56], [-0.93, 1.75, 6.81], [-2.77, 2.94, 7.74], [-0.93, 5.16, 7.69], [-2.78, 0.63, 8.13], [-0.93, 3.32, 9.26], [-0.92, 0.15, 9.98], [-2.77, 1.72, 10.37], [-0.92, 4.03, 11.54], [-2.77, 5.64, 11.89], [-2.77, 2.45, 12.66], [-0.92, 5.14, 13.66], [-2.77, 0.62, 14.23], [-0.92, 2.9, 14.27], [-2.77, 4.15, 15.29], [-0.92, 1.25, 16.04], [-2.77, 0.0, 17.06], [-0.92, 3.52, 17.1], [-2.77, 2.25, 17.67], [-0.92, 5.34, 18.67], [-0.92, 2.74, 19.42], [-2.76, 1.13, 19.8], [-0.93, 4.64, 20.98], [-2.78, 3.05, 21.33], [-2.73, 0.41, 22.09], [-0.87, 3.52, 23.08], [-2.7, 2.26, 23.69], [-0.83, 5.77, 23.73], [-2.7, 4.51, 24.54], [-15.69, 1.75, 6.81], [-17.54, 2.94, 7.74], [-15.69, 5.16, 7.69], [-17.54, 0.63, 8.13], [-15.69, 3.32, 9.26], [-15.69, 0.15, 9.98], [-17.53, 1.72, 10.37], [-15.69, 4.03, 11.54], [-17.53, 5.64, 11.89], [-17.53, 2.45, 12.66], [-15.69, 5.14, 13.66], [-17.53, 0.62, 14.23], [-15.69, 2.9, 14.27], [-17.53, 4.15, 15.29], [-15.69, 1.25, 16.04], [-17.53, 0.0, 17.06], [-15.69, 3.52, 17.1], [-17.53, 2.25, 17.67], [-15.69, 5.34, 18.67], [-15.69, 2.72, 19.41], [-17.54, 1.12, 19.79], [-15.69, 4.63, 20.96], [-17.51, 3.04, 21.31], [-17.52, 0.43, 22.05], [-15.67, 3.47, 23.09], [-17.52, 2.24, 23.69], [-15.73, 5.77, 23.63], [-17.46, 4.46, 24.66], [-9.76, 3.4, 36.39], [-12.83, 4.9, 36.39], [-10.62, 5.56, 35.6], [-13.7, 2.74, 35.6], [-11.33, 2.09, 35.1], [-8.25, 0.41, 35.1], [-8.35, 3.34, 33.35], [-11.43, 4.96, 33.35], [-13.76, 5.6, 32.66], [-10.68, 2.7, 32.66], [-13.0, 2.05, 31.96], [-9.93, 0.45, 31.96], [-9.95, 3.36, 30.34], [-12.99, 4.96, 30.35], [-10.66, 5.63, 29.61], [-13.76, 2.72, 29.64], [-11.42, 2.11, 28.89], [-8.34, 0.44, 28.93], [-8.32, 3.34, 27.32], [-11.37, 5.09, 27.24], [-13.73, 5.55, 26.68], [-10.64, 2.88, 26.53], [-12.98, 2.01, 25.96], [-9.73, 0.72, 25.82], [-3.61, 3.4, 36.39], [-6.68, 4.9, 36.39], [-4.47, 5.56, 35.6], [-7.55, 2.74, 35.6], [-5.18, 2.09, 35.1], [-2.1, 0.41, 35.1], [-2.2, 3.34, 33.35], [-5.27, 4.96, 33.35], [-7.61, 5.6, 32.66], [-4.53, 2.7, 32.66], [-6.85, 2.05, 31.96], [-3.78, 0.45, 31.96], [-3.74, 3.35, 30.37], [-6.87, 4.95, 30.36], [-4.52, 5.58, 29.66], [-7.62, 2.7, 29.65], [-5.27, 2.04, 29.06], [-2.18, 0.39, 28.9], [-2.15, 3.21, 27.27], [-5.26, 4.89, 27.38], [-7.53, 5.53, 26.6], [-4.49, 2.67, 26.8], [-6.72, 1.98, 26.11], [-3.87, 0.49, 25.95], [-15.91, 3.4, 36.39], [-0.53, 4.9, 36.39], [-16.77, 5.56, 35.6], [-1.39, 2.74, 35.6], [-17.48, 2.09, 35.1], [-14.4, 0.41, 35.1], [-14.5, 3.34, 33.35], [-17.58, 4.96, 33.35], [-1.46, 5.6, 32.66], [-16.83, 2.7, 32.66], [-0.7, 2.05, 31.96], [-16.08, 0.45, 31.96], [-16.1, 3.35, 30.33], [-0.7, 4.93, 30.34], [-16.83, 5.6, 29.63], [-1.42, 2.67, 29.62], [-17.58, 2.07, 28.88], [-14.49, 0.46, 28.98], [-14.56, 3.33, 27.29], [-17.61, 5.01, 27.21], [-1.53, 5.45, 26.54], [-16.94, 2.77, 26.52], [-0.8, 1.79, 25.59], [-15.95, 0.65, 25.96]], "relaxed_positions_A": [[-12.0, 1.75, 6.81], [-13.85, 2.94, 7.74], [-12.0, 5.16, 7.69], [-13.85, 0.63, 8.13], [-12.0, 3.32, 9.26], [-12.0, 0.15, 9.98], [-13.84, 1.72, 10.37], [-12.0, 4.03, 11.54], [-13.84, 5.64, 11.89], [-13.84, 2.45, 12.66], [-12.0, 5.14, 13.66], [-13.84, 0.62, 14.23], [-12.0, 2.9, 14.27], [-13.84, 4.15, 15.29], [-12.0, 1.25, 16.04], [-13.84, 0.0, 17.06], [-12.0, 3.52, 17.1], [-13.84, 2.25, 17.67], [-12.0, 5.34, 18.67], [-12.0, 2.73, 19.43], [-13.84, 1.11, 19.78], [-12.01, 4.65, 20.94], [-13.85, 3.04, 21.29], [-13.84, 0.45, 22.1], [-12.0, 3.52, 23.04], [-13.78, 2.29, 23.66], [-11.94, 5.77, 23.64], [-13.8, 4.61, 24.58], [-8.31, 1.75, 6.81], [-10.16, 2.94, 7.74], [-8.31, 5.16, 7.69], [-10.16, 0.63, 8.13], [-8.31, 3.32, 9.26], [-8.31, 0.15, 9.98], [-10.15, 1.72, 10.37], [-8.31, 4.03, 11.54], [-10.15, 5.64, 11.89], [-10.15, 2.45, 12.66], [-8.3, 5.14, 13.66], [-10.15, 0.62, 14.23], [-8.3, 2.9, 14.27], [-10.15, 4.15, 15.29], [-8.3, 1.25, 16.04], [-10.15, 0.0, 17.06], [-8.3, 3.52, 17.1], [-10.15, 2.25, 17.67], [-8.3, 5.34, 18.67], [-8.28, 2.74, 19.45], [-10.13, 1.13, 19.77], [-8.29, 4.66, 21.0], [-10.14, 3.05, 21.29], [-10.14, 0.37, 22.01], [-8.34, 3.49, 23.16], [-10.2, 2.2, 23.58], [-8.43, 5.73, 23.77], [-10.29, 4.32, 24.66], [-4.62, 1.75, 6.81], [-6.46, 2.94, 7.74], [-4.62, 5.16, 7.69], [-6.47, 0.63, 8.13], [-4.62, 3.32, 9.26], [-4.62, 0.15, 9.98], [-6.46, 1.72, 10.37], [-4.61, 4.03, 11.54], [-6.46, 5.64, 11.89], [-6.46, 2.45, 12.66], [-4.61, 5.14, 13.66], [-6.46, 0.62, 14.23], [-4.61, 2.9, 14.27], [-6.46, 4.15, 15.29], [-4.61, 1.25, 16.04], [-6.46, 0.0, 17.06], [-4.61, 3.52, 17.1], [-6.46, 2.25, 17.67], [-4.61, 5.34, 18.67], [-4.61, 2.74, 19.45], [-6.45, 1.13, 19.81], [-4.61, 4.63, 20.98], [-6.44, 3.05, 21.35], [-6.48, 0.46, 22.14], [-4.59, 3.48, 23.19], [-6.48, 2.29, 23.72], [-4.6, 5.77, 23.69], [-6.51, 4.62, 24.59], [-0.93, 1.75, 6.81], [-2.77, 2.94, 7.74], [-0.93, 5.16, 7.69], [-2.78, 0.63, 8.13], [-0.93, 3.32, 9.26], [-0.92, 0.15, 9.98], [-2.77, 1.72, 10.37], [-0.92, 4.03, 11.54], [-2.77, 5.64, 11.89], [-2.77, 2.45, 12.66], [-0.92, 5.14, 13.66], [-2.77, 0.62, 14.23], [-0.92, 2.9, 14.27], [-2.77, 4.15, 15.29], [-0.92, 1.25, 16.04], [-2.77, 0.0, 17.06], [-0.92, 3.52, 17.1], [-2.77, 2.25, 17.67], [-0.92, 5.34, 18.67], [-0.92, 2.75, 19.45], [-2.76, 1.14, 19.8], [-0.92, 4.67, 20.98], [-2.77, 3.06, 21.33], [-2.75, 0.44, 22.11], [-0.85, 3.56, 23.09], [-2.66, 2.29, 23.69], [-0.82, 5.79, 23.76], [-2.69, 4.52, 24.59], [-15.69, 1.75, 6.81], [-17.54, 2.94, 7.74], [-15.69, 5.16, 7.69], [-17.54, 0.63, 8.13], [-15.69, 3.32, 9.26], [-15.69, 0.15, 9.98], [-17.53, 1.72, 10.37], [-15.69, 4.03, 11.54], [-17.53, 5.64, 11.89], [-17.53, 2.45, 12.66], [-15.69, 5.14, 13.66], [-17.53, 0.62, 14.23], [-15.69, 2.9, 14.27], [-17.53, 4.15, 15.29], [-15.69, 1.25, 16.04], [-17.53, 0.0, 17.06], [-15.69, 3.52, 17.1], [-17.53, 2.25, 17.67], [-15.69, 5.34, 18.67], [-15.68, 2.74, 19.43], [-17.53, 1.14, 19.79], [-15.68, 4.65, 20.96], [-17.5, 3.06, 21.31], [-17.51, 0.44, 22.06], [-15.64, 3.52, 23.13], [-17.5, 2.27, 23.65], [-15.72, 5.78, 23.68], [-17.46, 4.47, 24.68], [-9.79, 3.42, 36.44], [-12.87, 4.92, 36.44], [-10.65, 5.58, 35.65], [-13.73, 2.76, 35.65], [-11.36, 2.11, 35.15], [-8.28, 0.43, 35.15], [-8.38, 3.36, 33.4], [-11.46, 4.98, 33.4], [-13.79, 5.62, 32.71], [-10.72, 2.72, 32.71], [-13.03, 2.07, 32.01], [-9.96, 0.47, 32.01], [-10.02, 3.36, 30.39], [-13.06, 5.0, 30.41], [-10.74, 5.64, 29.68], [-13.85, 2.75, 29.71], [-11.51, 2.13, 28.97], [-8.43, 0.45, 28.94], [-8.4, 3.31, 27.36], [-11.47, 5.09, 27.36], [-13.84, 5.58, 26.79], [-10.76, 2.89, 26.61], [-13.11, 2.06, 26.04], [-10.04, 0.72, 25.71], [-3.64, 3.42, 36.44], [-6.72, 4.92, 36.44], [-4.5, 5.58, 35.65], [-7.58, 2.76, 35.65], [-5.21, 2.11, 35.15], [-2.13, 0.43, 35.15], [-2.23, 3.36, 33.4], [-5.31, 4.98, 33.4], [-7.64, 5.62, 32.71], [-4.56, 2.72, 32.71], [-6.88, 2.07, 32.01], [-3.81, 0.47, 32.01], [-3.83, 3.36, 30.4], [-6.96, 4.97, 30.39], [-4.61, 5.6, 29.71], [-7.7, 2.71, 29.7], [-5.37, 2.07, 29.11], [-2.26, 0.42, 28.97], [-2.24, 3.21, 27.34], [-5.32, 4.9, 27.42], [-7.61, 5.49, 26.62], [-4.6, 2.67, 26.85], [-6.83, 1.94, 26.13], [-3.94, 0.52, 25.99], [-15.95, 3.42, 36.44], [-0.56, 4.92, 36.44], [-16.8, 5.58, 35.65], [-1.43, 2.76, 35.65], [-17.51, 2.11, 35.15], [-14.44, 0.43, 35.15], [-14.53, 3.36, 33.4], [-17.61, 4.98, 33.4], [-1.49, 5.62, 32.71], [-16.87, 2.72, 32.71], [-0.73, 2.07, 32.01], [-16.11, 0.47, 32.01], [-16.19, 3.36, 30.38], [-0.78, 4.97, 30.39], [-16.91, 5.63, 29.7], [-1.5, 2.7, 29.68], [-17.67, 2.1, 28.93], [-14.57, 0.49, 29.08], [-14.67, 3.37, 27.37], [-17.68, 5.06, 27.29], [-1.61, 5.47, 26.6], [-17.05, 2.81, 26.52], [-0.92, 1.82, 25.61], [-16.03, 0.68, 26.01]], "largest_force_eV_per_A": 0.079}, "run_times": ["structure search with the learned potential PET-MAD and D3 (212 atoms): 565 s on 16 vCPUs (AMD EPYC).", "r²SCAN+rVV10 relaxation of a slab in our DFT code, 7 runs (72 to 212 atoms): 218 to 3,637 s each on 16 vCPUs (AMD EPYC, Intel Xeon).", "r²SCAN+rVV10 single point of a slab in our DFT code, 3 runs (212 atoms): 248 to 283 s each on 60 vCPUs (AMD EPYC, Intel Xeon).", "r²SCAN+rVV10 single point of a slab in our DFT code, 4 runs (72 to 140 atoms): 89 to 310 s each on 16 vCPUs (AMD EPYC, Intel Xeon)."]}